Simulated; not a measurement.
{"material": "amorphous SiO₂/largely crystalline HfO₂ with an oxide layer of 75% Zr and 25% Mg", "family": "dipole layers between amorphous silica and largely crystalline hafnia", "design": {"dopant": "Mg", "codopant": "Zr", "share": 75}, "added_cations_1e14_per_cm2": {"Mg": 1.81, "Zr": 5.44}, "method": "Learned potentials made this structure. NEP89 quenched the two films, and PET-MAD relaxed them, and then, with every mass set to 25 u, melted the middle of the stack at 5000 K, held it at 3200 K for 4.5 ps, cooled it to 1400 K in 9 ps and then to 100 K, and relaxed it. r²SCAN at 500 eV (PAW, Γ point, dipole correction) then relaxed it for up to 12 steps, towards 0.12 eV/Å. Atoms tagged 0 stayed where the potentials put them, and those tagged 2 moved as one body. The undoped stacks' and crystalline oxides' values were calculated beforehand in the DFT code, with the same PAW files. A threshold shift is the vacuum step of a blank, which is the same stack with a layer of HfO₂, less this stack's.", "check_against_measurements": "This method missed its check: for six elements, differences between mean shifts were 0.32 V off, where 0.25 was allowed and predicting no change gives 0.44. That supports a large change's direction, and not its size. The other quantities are unchecked. No measured shift was compared for Zr.", "limits": "There is no silicon channel, gate metal or fixed charge, and the layer was put at the interface by hand. The potentials have no explicit long-range electrostatics. PET-MAD's energies favour large dipoles more than r²SCAN's do, so it probably exaggerates differences between layers. The slab's free faces can set its gap. The melt's height is fixed by an assumed volume for each oxide, which the added thickness mostly repeats.", "note": "This is one small glass. Its step scatters from glass to glass by 0.6 to 1.2 V, depending on the layer, so only the mean of many is a prediction. A state's shares are as the DFT code divides it among the atoms, and another division would give other shares.", "zero_of_the_shifts": "The blank only adds HfO₂ to HfO₂, which should shift nothing, yet its vacuum step lies 0.26 ± 0.05 V from that of the stack with no layer, for an unknown cause. So the zero of these shifts is unsure by about that much, and those from the blank were mostly more negative than the measured ones. This layer's mean shift is negative from the blank and positive from the stack with no layer, so the calculation doesn't show which way it moves a threshold.", "threshold_shift_of_all_cells_V": {"mean": -0.092, "standard_error": 0.061, "cells": 128, "mean_from_the_stack_with_no_layer": 0.173}, "r2SCAN": {"vacuum_step_hafnia_less_silica_eV": -1.423, "slab_gap_eV": 4.27, "highest_filled_state_shares": {"Si": 0.0, "O": 0.94, "Hf": 0.04, "Zr": 0.02, "Mg": 0.0}, "lowest_empty_state_shares": {"Si": 0.0, "O": 0.39, "Hf": 0.61, "Zr": 0.01, "Mg": 0.0}, "threshold_shift_V": 0.175, "largest_force_left_eV_per_angstrom": 0.898, "dopants": {"Mg": {"effective_coordination_number": 4.05, "oxygen_bond_angstrom": 2.005, "share_of_its_oxygens_on_Si": 0.5, "share_of_its_oxygens_on_Hf": 0.38}, "Zr": {"effective_coordination_number": 4.73, "oxygen_bond_angstrom": 2.049, "share_of_its_oxygens_on_Si": 0.33, "share_of_its_oxygens_on_Hf": 0.54}}, "Si_O_Si_bridges": 42, "oxygens_on_one_Si": 12, "O_O_bonds": 0}, "structure_from_the_learned_potentials": {"cell_angstrom": [10.5, 10.5, 29.0], "elements": "Si O O O O O O Si O Si O O Si O Si Si O O O O O O O Si O Si Si Si O Si O O Si O Si O O O Si Si O O O O O O Si Si O O O O O O Si Si O O O O O Si Si O O O O Si O Si O Si Hf O O Hf O O Hf Hf Hf O O Hf O O Hf O O O O O O Hf Hf O O Hf O O O O O O O O Hf O O Hf O O Hf Hf O O Hf O O O O O O Hf O Hf O O O Hf O O O Hf Hf Hf Hf O O O O O Hf Hf O O Zr Mg Zr O O O O O O Zr Zr Zr O O O Zr O Mg O O", "tags": "1110101010101110100110010101011000111110100101100001110011010011010000012111122211122211212122121112111211122212212212112221211112122121212122221111111111111111111111", "positions_angstrom": [[10.191, 1.527, 13.617], [7.594, 2.024, 17.836], [1.71, 7.962, 14.63], [4.388, 4.452, 6.239], [3.499, 9.672, 13.618], [7.135, 4.186, 6.172], [2.271, 2.382, 11.967], [8.097, 5.47, 6.548], [6.685, 0.193, 12.531], [2.338, 1.19, 5.984], [6.409, 1.175, 9.997], [5.652, 2.505, 7.617], [5.833, 7.587, 9.812], [7.189, 6.716, 9.89], [0.186, 4.446, 13.348], [0.326, 8.301, 8.609], [8.431, 10.233, 10.69], [5.387, 7.601, 8.217], [7.51, 8.94, 7.15], [4.769, 1.846, 11.976], [4.001, 7.036, 13.573], [2.685, 3.723, 7.952], [7.8, 0.941, 7.741], [0.824, 2.686, 11.271], [9.202, 10.196, 5.595], [7.174, 1.244, 13.683], [0.176, 9.542, 5.926], [2.818, 8.213, 13.48], [9.549, 5.746, 5.847], [3.456, 1.498, 11.211], [8.938, 8.23, 12.337], [5.148, 8.707, 5.955], [6.307, 1.23, 8.388], [0.181, 9.492, 7.541], [1.878, 9.242, 10.928], [8.731, 0.957, 13.984], [9.651, 8.172, 9.704], [4.786, 6.889, 10.884], [7.332, 5.166, 9.33], [5.132, 10.328, 6.211], [10.282, 1.674, 11.997], [1.743, 5.409, 6.011], [5.978, 4.854, 8.453], [2.29, 8.065, 11.965], [0.517, 6.892, 7.818], [3.517, 2.008, 9.655], [4.926, 6.287, 12.39], [0.481, 6.482, 6.244], [0.49, 7.967, 5.459], [2.345, 2.781, 5.526], [3.814, 0.568, 5.666], [6.062, 9.083, 10.436], [1.711, 8.627, 9.44], [7.345, 4.163, 10.558], [2.765, 4.144, 6.381], [6.256, 7.944, 6.886], [0.432, 4.184, 11.764], [4.534, 4.717, 12.495], [8.501, 5.274, 8.123], [2.93, 0.215, 16.373], [6.557, 0.323, 5.549], [7.849, 10.387, 6.479], [6.852, 10.402, 10.933], [0.401, 9.717, 11.397], [1.267, 0.123, 5.354], [0.954, 2.514, 9.669], [5.297, 0.058, 7.837], [2.272, 2.344, 8.697], [1.971, 1.234, 7.567], [5.749, 4.013, 7.063], [7.004, 6.656, 6.268], [9.467, 9.061, 11.058], [10.001, 2.206, 23.211], [1.705, 9.177, 17.947], [2.004, 0.327, 19.998], [0.158, 5.628, 19.431], [7.31, 0.462, 19.964], [3.603, 3.955, 23.637], [2.161, 7.454, 22.116], [4.752, 5.703, 23.203], [3.345, 4.017, 18.25], [9.656, 9.409, 16.95], [7.292, 4.045, 19.82], [10.0, 5.705, 23.219], [6.001, 5.704, 21.619], [6.043, 0.453, 23.585], [0.806, 2.17, 19.426], [1.901, 4.007, 19.905], [8.852, 7.457, 23.646], [1.478, 5.901, 17.952], [8.855, 0.462, 23.645], [10.183, 6.824, 16.141], [8.853, 3.954, 23.641], [4.75, 9.201, 23.209], [0.504, 9.151, 19.631], [0.751, 9.199, 21.634], [4.137, 2.31, 14.81], [0.805, 10.339, 16.249], [4.96, 0.654, 19.17], [0.794, 3.957, 23.584], [4.133, 5.921, 18.866], [6.4, 6.54, 17.575], [0.678, 0.536, 14.422], [3.279, 9.202, 21.822], [9.944, 0.403, 19.68], [6.847, 7.442, 20.042], [2.968, 7.406, 18.351], [8.53, 2.207, 21.822], [0.795, 0.456, 23.584], [7.416, 7.456, 22.112], [0.097, 1.278, 17.412], [3.603, 7.454, 23.636], [10.002, 9.205, 23.221], [6.051, 5.641, 19.465], [8.53, 9.208, 21.835], [3.275, 5.704, 21.82], [8.652, 0.368, 18.15], [0.758, 2.204, 21.628], [4.753, 3.813, 19.791], [7.78, 4.144, 16.163], [0.749, 5.708, 21.632], [3.282, 2.203, 21.827], [6.044, 3.96, 23.584], [3.225, 0.211, 18.389], [3.604, 0.452, 23.64], [6.127, 9.305, 19.504], [8.937, 5.706, 18.316], [2.722, 4.433, 16.232], [6.883, 2.825, 13.508], [7.418, 0.457, 22.117], [5.118, 3.078, 17.477], [8.528, 5.707, 21.831], [6.043, 7.45, 23.58], [8.635, 7.418, 17.304], [7.414, 3.957, 22.112], [1.526, 6.249, 15.788], [4.75, 2.204, 23.216], [2.522, 2.148, 18.282], [6.004, 2.21, 21.633], [1.827, 7.501, 20.046], [0.794, 7.456, 23.594], [6.004, 9.2, 21.627], [2.165, 3.953, 22.111], [2.167, 0.453, 22.113], [9.453, 5.427, 13.545], [10.037, 3.638, 19.132], [4.439, 0.142, 15.002], [6.015, 3.356, 11.759], [6.072, 2.359, 19.332], [2.922, 10.46, 11.032], [7.452, 9.198, 18.027], [5.208, 8.958, 15.743], [1.551, 5.087, 14.025], [3.385, 7.033, 16.431], [9.814, 7.686, 19.222], [6.272, 3.181, 15.702], [5.509, 7.004, 15.825], [8.238, 6.924, 13.602], [10.462, 3.047, 14.154], [5.178, 4.92, 15.18], [7.586, 7.428, 15.432], [3.523, 4.047, 14.345], [4.29, 8.844, 18.756], [8.493, 3.856, 17.937], [6.391, 0.954, 15.102], [6.416, 6.535, 13.007]]}, "structure_after_r2SCAN": {"cell_angstrom": [10.5, 10.5, 29.0], "elements": "Si O O O O O O Si O Si O O Si O Si Si O O O O O O O Si O Si Si Si O Si O O Si O Si O O O Si Si O O O O O O Si Si O O O O O O Si Si O O O O O Si Si O O O O Si O Si O Si Hf O O Hf O O Hf Hf Hf O O Hf O O Hf O O O O O O Hf Hf O O Hf O O O O O O O O Hf O O Hf O O Hf Hf O O Hf O O O O O O Hf O Hf O O O Hf O O O Hf Hf Hf Hf O O O O O Hf Hf O O Zr Mg Zr O O O O O O Zr Zr Zr O O O Zr O Mg O O", "tags": "1110101010101110100110010101011000111110100101100001110011010011010000012111122211122211212122121112111211122212212212112221211112122121212122221111111111111111111111", "positions_angstrom": [[10.311, 1.629, 13.548], [7.961, 2.068, 17.431], [1.746, 8.135, 14.655], [4.388, 4.452, 6.239], [3.478, 9.631, 13.325], [7.135, 4.186, 6.172], [2.203, 2.134, 11.91], [8.097, 5.47, 6.548], [6.84, 0.161, 12.5], [2.338, 1.19, 5.984], [6.367, 1.219, 10.012], [5.652, 2.505, 7.617], [5.844, 7.607, 9.791], [7.174, 6.688, 9.943], [0.34, 4.534, 13.227], [0.326, 8.301, 8.609], [8.474, 10.376, 10.524], [5.387, 7.601, 8.217], [7.51, 8.94, 7.15], [4.714, 1.604, 12.072], [3.836, 6.942, 13.403], [2.685, 3.723, 7.952], [7.8, 0.941, 7.741], [0.823, 2.658, 11.204], [9.202, 10.196, 5.595], [7.388, 1.259, 13.597], [0.176, 9.542, 5.926], [2.753, 8.21, 13.357], [9.549, 5.746, 5.847], [3.439, 1.344, 11.172], [9.028, 8.494, 12.278], [5.148, 8.707, 5.955], [6.307, 1.23, 8.388], [0.181, 9.492, 7.541], [1.889, 9.214, 10.814], [8.909, 1.003, 14.047], [9.654, 8.212, 9.702], [4.718, 6.973, 10.799], [7.338, 5.15, 9.319], [5.132, 10.328, 6.211], [10.152, 1.814, 11.934], [1.743, 5.409, 6.011], [5.978, 4.854, 8.453], [2.025, 8.035, 11.927], [0.517, 6.892, 7.818], [3.52, 2.026, 9.683], [4.87, 6.287, 12.259], [0.481, 6.482, 6.244], [0.49, 7.967, 5.459], [2.345, 2.781, 5.526], [3.814, 0.568, 5.666], [6.158, 9.09, 10.407], [1.75, 8.532, 9.368], [7.37, 4.127, 10.518], [2.765, 4.144, 6.381], [6.256, 7.944, 6.886], [0.659, 4.196, 11.668], [4.617, 4.69, 12.259], [8.501, 5.274, 8.123], [3.225, 0.155, 15.927], [6.557, 0.323, 5.549], [7.849, 10.387, 6.479], [6.914, 10.428, 10.884], [0.475, 9.938, 11.149], [1.267, 0.123, 5.354], [0.929, 2.488, 9.61], [5.297, 0.058, 7.837], [2.272, 2.344, 8.697], [1.971, 1.234, 7.567], [5.749, 4.013, 7.063], [7.004, 6.656, 6.268], [9.533, 9.249, 10.947], [10.296, 2.202, 22.815], [2.067, 9.1, 17.57], [2.301, 0.327, 19.572], [0.424, 5.63, 19.106], [7.569, 0.518, 19.594], [3.898, 3.951, 23.241], [2.455, 7.45, 21.72], [5.046, 5.699, 22.808], [3.686, 4.084, 18.113], [9.973, 9.293, 16.551], [7.595, 3.953, 19.537], [10.294, 5.702, 22.823], [6.296, 5.7, 21.223], [6.338, 0.449, 23.189], [1.113, 2.144, 18.963], [2.135, 3.972, 19.588], [9.146, 7.453, 23.25], [1.947, 5.859, 17.804], [9.149, 0.458, 23.25], [10.416, 6.447, 16.196], [9.147, 3.95, 23.245], [5.045, 9.197, 22.813], [0.835, 9.142, 19.217], [1.045, 9.195, 21.238], [4.302, 2.359, 14.646], [1.156, 10.065, 15.78], [5.402, 0.677, 18.306], [1.089, 3.953, 23.188], [4.666, 5.925, 18.593], [6.661, 6.785, 17.107], [0.887, 0.594, 14.127], [3.573, 9.198, 21.426], [10.206, 0.369, 19.292], [7.254, 7.527, 19.643], [3.438, 7.375, 18.131], [8.825, 2.203, 21.426], [1.089, 0.452, 23.188], [7.711, 7.452, 21.716], [0.498, 1.126, 17.044], [3.898, 7.45, 23.24], [10.296, 9.201, 22.825], [6.708, 5.744, 18.975], [8.824, 9.204, 21.439], [3.57, 5.7, 21.424], [9.013, 0.401, 17.682], [1.052, 2.201, 21.232], [4.899, 3.598, 19.591], [8.032, 4.304, 15.763], [1.044, 5.705, 21.236], [3.576, 2.199, 21.431], [6.339, 3.957, 23.188], [3.528, 0.238, 17.922], [3.898, 0.448, 23.244], [6.455, 9.39, 19.098], [8.7, 5.738, 18.268], [2.945, 4.467, 16.01], [7.064, 2.79, 13.242], [7.712, 0.453, 21.722], [5.537, 3.4, 17.236], [8.823, 5.703, 21.435], [6.338, 7.446, 23.184], [8.796, 7.412, 16.986], [7.709, 3.953, 21.716], [1.789, 6.211, 15.709], [5.044, 2.2, 22.82], [2.862, 2.183, 17.904], [6.298, 2.206, 21.238], [2.159, 7.537, 19.694], [1.088, 7.452, 23.198], [6.299, 9.196, 21.231], [2.46, 3.95, 21.715], [2.461, 0.449, 21.717], [9.638, 5.57, 13.277], [10.424, 3.725, 18.49], [4.62, 0.269, 14.44], [6.022, 3.212, 11.604], [6.366, 2.372, 19.001], [3.059, 10.304, 10.818], [7.782, 9.254, 17.631], [5.465, 9.015, 15.069], [1.691, 5.179, 13.888], [3.698, 7.078, 16.17], [10.187, 7.581, 18.787], [6.504, 3.3, 15.442], [5.718, 7.109, 15.329], [8.292, 6.945, 13.195], [10.599, 3.151, 14.074], [5.355, 4.958, 14.864], [7.947, 7.46, 15.023], [3.665, 4.069, 14.181], [4.568, 8.922, 18.57], [8.806, 3.892, 17.473], [6.532, 1.054, 14.966], [6.286, 6.711, 12.976]]}, "run_times": ["melt and quench of 2 cells with the learned potential PET-MAD, 64 runs (166 atoms): 2,265 to 5,915 s each on 4 vCPUs (AMD EPYC, Intel Xeon).", "r²SCAN relaxation, 128 runs (166 atoms): 116 to 1,186 s each on 16 vCPUs (AMD EPYC, Intel Xeon).", "HSE06 single point, 4 runs (166 atoms): 663 to 795 s each on 16 vCPUs (AMD EPYC, Intel Xeon)."]}